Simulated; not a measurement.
{"formula": "KGaCl4", "space_group": "Pnna", "property": "relaxed structure and formation energy", "method": {"name": "r²SCAN+rVV10", "program": "dft", "known_error": "On compounds with a large volume per atom in our tests, it missed measured formation enthalpies by 0.06 eV per atom and volumes by 1.7% on average. Its competing phases and elements may have used one too. Put on one zero, their energies agreed within 0.13 meV per atom in nine of ten, but about one magnetic run in fifty ended in another state."}, "notes": ["The hull is built from a list of measured and predicted phases of these elements, in the same method. Most of those were relaxed by a learned potential and then loosely by DFT, which in a few left the potential's cell as it was.", "A label such as Cl1 counts that element's sites, in the structure's order.", "The formation energy is relative to bcc K, α-Ga and Cl₂ molecules.", "The gap of a halide in r²SCAN+rVV10 is typically 25 to 35% too narrow, by our tests."], "caution": "Some of these results are doubtful; see the notes after them.", "structure": {"cell": {"a": 7.262, "b": 9.621, "c": 9.531}, "sites": [["K", "4d", 0.1804, 0.25, 0.25], ["Ga", "4c", 0.25, 0, 0.6832], ["Cl", "8e", 0.0121, 0.0454, 0.8164], ["Cl", "8e", 0.1663, 0.6768, 0.9459]], "relaxed_in": "r²SCAN+rVV10", "before_relaxation": {"source": "a measured one from the Crystallography Open Database", "space_group": "P2_1/c", "cell": {"a": 7.223, "b": 10.438, "c": 11.458, "beta": 125.71}, "sites": [["K", "4e", 0.0064, 0.1957, 0.198], ["Ga", "4e", 0.4283, 0.0524, 0.6846], ["Cl", "4e", 0.2057, 0.5799, 0.6713], ["Cl", "4e", 0.2674, 0.2192, 0.5487], ["Cl", "4e", 0.2896, 0.0356, 0.8088], ["Cl", "4e", 0.3723, 0.6214, 0.0645]]}}, "values": {"formation_energy_eV_per_atom": -1.792, "energy_above_hull_meV_per_atom": 0, "cohesive_energy_eV_per_atom": 3.33, "band_gap_eV": 5.03, "gap_is_direct": true, "least_direct_gap_eV": 5.03, "density_g_per_cm3": 2.5, "volume_Å3_per_atom": 27.75, "magnetic_order": "none", "dimensions_of_bonding": 3, "is_polar": false, "nearest_neighbours_Å": {"Ga–Cl": 2.19, "K–Cl": 3.18}, "neighbours": {"K": "8 Cl (4 at 3.18, 2 at 3.21 and 2 at 3.23 Å) [KCl₈ triangular dodecahedron]", "Ga": "4 Cl at 2.19 Å [GaCl₄ tetrahedron, angles 105 to 113°]", "Cl1": "1 Ga at 2.19 Å and 2 K at 3.18 and 3.23 Å", "Cl2": "1 Ga at 2.19 Å and 2 K at 3.18 and 3.21 Å"}, "shortest_distances_of_other_pairs_Å": {"K–Ga": 4.0}, "lowest_mixture_of_other_formulas": [{"formula": "KGa2Cl7", "space_group": "Pna2_1", "share_of_atoms": 0.833, "formation_energy_eV_per_atom": -1.628}, {"formula": "KCl", "space_group": "Fm-3m", "share_of_atoms": 0.167, "formation_energy_eV_per_atom": -2.288, "structure_is_from": "the Materials Project"}], "energy_above_that_mixture_meV_per_atom": -54}, "measured": ["The calculation began from the structure of COD 2201772 (Gorlov et al., Acta Crystallographica E, 2003, doi:10.1107/S1600536803008067).", "Measured on KGaCl4 (P21/c): volume 29.23 Å³/atom (297 K, diffraction)."], "notes_on_the_results": {"notes": ["DFT reaches this structure both by itself and after a learned potential has taken the relaxation's first steps. No distortion of lower symmetry was looked for, except any that an order of spins or orbitals brings, so the crystal may be unstable against one.", "Its volume ends 5% smaller than in the measured structure from which it began, which is beyond the usual error.", "The crystal's relaxation began in space group P2_1/c with 24 atoms in the primitive cell, and ended within 0.03 Å of the higher symmetry of space group Pnna.", "Another structure of this formula, a measured one (COD 2201772) in space group P2_1/c, lies 3 meV per atom above the crystal, which counts as a tie, and has nearly the same volume.", "No moments survive from a start with parallel spins.", "The band gap is direct, at Γ."]}, "run_times": {"relaxation_and_ground_state": ["r²SCAN+rVV10 single point, 2 runs (24 atoms, 16 k-points, spin-polarised): 12 s each on 16 vCPUs (AMD EPYC).", "r²SCAN+rVV10 relaxation, 5 runs (24 atoms): from 8 s (12 k-points, 2 steps) to 17 s (12 k-points, 10 steps) on 16 vCPUs (AMD EPYC), summing to 66 s.", "r²SCAN+rVV10 single point with band energies, 2 runs (24 atoms, 16 k-points): 9 s (bands at 5 k-points) and 23 s (bands at 59 k-points) on 16 vCPUs (AMD EPYC).", "Together these used 33 vCPU-minutes."]}}